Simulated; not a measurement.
{"step": "AlH(N(CH3)2)* → AlH* + N(CH3)2*", "face": "Al₃Ti(110)", "about": "Part of a network of reactions for the thermal atomic layer deposition of Al3Ti on itself. The slab was cut from the crystal at rev-vdW-DF2's lattice (a = 3.833, c = 8.610 Å), and is 8.1 Å thick, with its lowest 57% of atoms held and Al outermost. In rev-vdW-DF2 it had the lowest surface energy of 23 endings of 9 low-index faces that aren't polar, each in its smallest cell, at chemical potentials midway between those of the film's equilibria with its two neighbouring solids. In rev-vdW-DF2's tests of this slab with Cl, CO and an adatom, a finer k-mesh than the energies' moved an energy of adsorption by up to 0.03 eV (1.9%), a wider cell (where the site was the same) by 0.007 eV (0.5%), and more held layers by 0.07 eV (4.5%), where the percentages are of those energies' mean size.", "method": "Plane-wave PAW DFT in our DFT code. rev-vdW-DF2 made the structures and vibrations, from starts that learned potentials proposed, and r²SCAN+rVV10, optB88-vdW and RPBE are single points on those structures. optB88-vdW is close kin to rev-vdW-DF2, so their agreement shows little, and RPBE has no dispersion, so it binds large fragments too weakly. A star marks what is adsorbed. Each fragment is alone in its cell on a clean face, where a film that grows is crowded and rough. Energies are electronic, with no zero-point energy unless they say so. The slab is Al66Ti18, with its lowest 48 atoms held, in a cell of 1.40 nm² by 25 Å, with a dipole correction. Its k-mesh is 2×2 shifted for structures and 3×3 shifted for energies, which are extrapolated from a Gaussian smearing of 0.2 eV. Each energy had a search for lower electronic states. rev-vdW-DF2's also tested for a magnet, and the other methods have spin only where it found one. Wavenumbers are with the slab held still, so by the reduced mass the stretch of a bond to one of its atoms is too low, by up to about half where that atom is much the lighter. Reactants and products are each at their lowest found, and apart, from runs that aren't among those timed here. Atoms count as bonded within 1.22 times the sum of their covalent radii plus 0.1 Å, and hollows of different stacking aren't told apart.", "search": "The learned potential PET-MAD began 18 scans and 40 guesses with the bonds half made, and refined the lowest, which it also tried at 24 other places. Another learned potential climbed from 32 copies of the lowest tops. DFT tried 3 of the lowest paths, and a lower one may exist. Moves between sites and conformers are taken to be faster than the step. One calculator jumped between all these structures, which is the likely cause of any warning on its trajectory's energy.", "known_errors": ["Against 15 barriers of small molecules on Ru, Rh, Ir and NiAl, derived from measurements (three are those of functionals that match molecular beams, one of them RPBE), the mean absolute error was 0.41 eV (46% of the mean size) in rev-vdW-DF2, 0.50 (55%) in r²SCAN+rVV10, 0.35 (39%) in optB88-vdW and 0.16 (18%) in RPBE. On average rev-vdW-DF2 put the 7 from the gas 0.56 eV (77%) too low, the 5 splittings on the surface 0.29 eV (31%) too low and the 3 recombinations 0.28 eV (22%) too high. In rev-vdW-DF2, 29 differences between them of over 0.2 eV (0.87 on average) were 58% off, and 86% had the right sign. So rev-vdW-DF2 missed our pass mark (0.2 eV and 25%, with differences under 50% off and 85% right in sign). RPBE met it. Trends between faces are barely tested. No measured case had a halogen, a precursor or a large ligand, or was on Mo or a silicide.", "In all 26 whole reactions that were checked against tabulated enthalpies (of metal halides, carbonyls and RuO₄), all four methods put the way from the gaseous precursor to the film too far uphill, by a mean 1.6 to 1.9 eV a molecule (47% to 57% of the mean size). Their spread doesn't show this error, and how it's shared among the steps is unknown.", "A random 162 steps were searched again on PET-MAD alone, about three times as hard and from another seed. In rev-vdW-DF2 its top was over 0.1 eV lower (about 14% of a typical barrier) in 24, and that much higher in 11. Only 10 of the lower ones were converged saddles that lead to the products, and those were at most 0.5 eV lower.", "As a test of the program alone, VASP made r²SCAN+rVV10 single points on the same structures for 1099 steps of smaller fragments without spin. Its barriers differed from our DFT code's by a mean 0.004 eV (0.6% of their mean size), and by at most 0.03."], "outcome": "The top is a saddle that was converged on DFT's forces, with a negative curvature along its mode. DFT relaxations from its two sides gave the structures before and after it. Those could stop at 0.05 eV/Å, so either may be a shelf and no true minimum.", "top_above_the_reactants_eV": {"rev-vdW-DF2": 0.83, "r²SCAN+rVV10": 0.9, "optB88-vdW": 0.84, "RPBE": 0.78, "range": "0.12 eV, 14% of their mean size (0.07 eV without RPBE)"}, "reaction_energy_eV": {"rev-vdW-DF2": 0.28, "r²SCAN+rVV10": 0.3, "optB88-vdW": 0.3, "RPBE": 0.28, "range": "0.02 eV, 7% of their mean size (0.02 eV without RPBE)", "signs": "agree"}, "rates": {"about": "By transition-state theory, at kT/h over the highest in free energy of the top and the two sides, with no tunnelling, diffusion or count of equivalent paths. Where two fragments meet, a constant is per site, and is to be multiplied by both coverages. The adsorbate's atoms vibrate harmonically on a rigid slab, with imaginary modes and those under 50 cm⁻¹ raised to that, which understates the entropy of what is loosely bound.", "°C": [200, 300, 400], "forward": {"rev-vdW-DF2_zero_point_change_to_the_top_eV": -0.05, "rev-vdW-DF2_prefactor_over_the_top_at_300_°C_per_s": "1.7e+13", "log10_rate_constant_per_s": {"rev-vdW-DF2": [4.8, 6.3, 7.4], "r²SCAN+rVV10": [4.0, 5.7, 6.8], "optB88-vdW": [4.7, 6.3, 7.3], "RPBE": [5.3, 6.8, 7.8], "range": [1.3, 1.1, 1.0], "range_without_RPBE": [0.8, 0.6, 0.6]}}, "backward": {"rev-vdW-DF2_zero_point_change_to_the_top_eV": -0.03, "rev-vdW-DF2_prefactor_over_the_top_at_300_°C_per_s": "9.8e+12", "log10_rate_constant_per_s": {"rev-vdW-DF2": [7.4, 8.4, 9.1], "r²SCAN+rVV10": [6.8, 7.9, 8.7], "optB88-vdW": [7.5, 8.5, 9.2], "RPBE": [7.9, 8.9, 9.5], "range": [1.1, 1.0, 0.8], "range_without_RPBE": [0.7, 0.6, 0.5]}}}, "in_rev-vdW-DF2": {"apart": {"AlH(N(CH3)2)*": "Al to 4 Al and 1 Ti; N to 1 Al", "AlH*": "Al to 4 Al and 1 Ti", "N(CH3)2*": "N to 2 Al"}, "along_the_path": {"before": {"eV_against_the_top_on_the_structures_mesh": -0.83, "parting_Al1–N6_Å": 1.99, "bonded": "Al to 4 Al and 1 Ti; N to 1 Al"}, "top": {"eV_against_the_top_on_the_structures_mesh": 0.0, "parting_Al1–N6_Å": 3.02, "bonded": "Al to 4 Al and 1 Ti; N to 1 Al"}, "after": {"eV_against_the_top_on_the_structures_mesh": -0.57, "parting_Al1–N6_Å": 3.84, "bonded": "Al to 4 Al and 1 Ti; N to 2 Al"}}, "at_the_top": {"bonds_to_the_slab_Å": {"Al1–Ti(s)": [2.57], "Al1–Al(s)": [2.78, 2.84, 2.89, 3.04], "N6–Al(s)": [1.88]}, "own_bonds_Å": {"C2–N6": 1.46, "N6–C7": 1.46, "Al1–H11": 1.6}, "bader_charge_e": -0.87, "bader_charges_e": {"Al1": 0.59, "C2": 0.32, "N6": -1.38, "C7": 0.33}, "work_function_eV": {"clean": 4.3, "with_it": 4.19}, "d_band_centre_of_the_bonded_atoms_when_clean_eV": 1.23, "largest_move_of_a_slab_atom_Å": 0.17, "wavenumbers_cm-1": "132i 69 82 108 136 166 210 224 255 262 275 388 449 486 928 1039 1065 1109 1133 1223 1386 1406 1411 1422 1439 1457 1826 2858 2864 2892 2905 2959 2975", "structure_Å": "Al1 0.00 0.00 1.27; C2 2.79 -0.82 2.69; H3 2.93 0.04 2.02; H4 3.77 -1.09 3.11; H5 2.14 -0.51 3.53; N6 2.20 -1.94 1.96; C7 2.03 -3.10 2.83; H8 1.32 -2.88 3.65; H9 2.99 -3.41 3.29; H10 1.64 -3.96 2.26; H11 -0.29 0.05 2.84; Ti(s) 0.27 0.04 -1.29; Al(s) -1.13 -2.18 -0.04; Al(s) 1.65 2.20 -0.01; Al(s) 1.68 -2.07 0.16; Al(s) -1.13 2.26 -0.03"}}, "run_times": ["a search for a fragment's poses with the learned potential PET-MAD (95 atoms): 536 s on 16 vCPUs (AMD EPYC).", "a search for a step's saddles with the learned potential PET-MAD (95 atoms): 497 s on 16 vCPUs (AMD EPYC).", "rev-vdW-DF2 search for a saddle and its ends in our DFT code, with the learned potential PET-MAD choosing the steps, 2 runs (95 atoms): 270 to 693 s each on 16 vCPUs (AMD EPYC, Intel Xeon).", "rev-vdW-DF2 relaxation of a slab in our DFT code (84 atoms): 22 s on 16 vCPUs (AMD EPYC).", "rev-vdW-DF2 single point on a slab in our DFT code, with a search for lower electronic states, 3 runs (84 to 95 atoms): 16 to 228 s each on 16 vCPUs (AMD EPYC).", "r²SCAN+rVV10 single point on a slab in our DFT code, with a search for lower electronic states, 2 runs (84 to 95 atoms): 87 to 174 s each on 16 vCPUs (AMD EPYC, Intel Xeon).", "optB88-vdW single point on a slab in our DFT code, with a search for lower electronic states, 2 runs (84 to 95 atoms): 23 to 36 s each on 16 vCPUs (AMD EPYC).", "RPBE single point on a slab in our DFT code, with a search for lower electronic states, 2 runs (84 to 95 atoms): 21 to 28 s each on 16 vCPUs (AMD EPYC).", "searches for saddles and their ends with a learned potential, and not DFT (95 atoms): 53 s on one shared H100.", "rev-vdW-DF2 force constants of an adsorbate by finite differences in our DFT code, 2 runs (95 atoms): 404 to 452 s each on 16 vCPUs (AMD EPYC, Intel Xeon)."]}